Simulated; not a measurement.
{"material": "amorphous SiO₂/largely crystalline HfO₂ with an oxide layer of 75% Lu and 25% Rb", "family": "dipole layers between amorphous silica and largely crystalline hafnia", "design": {"dopant": "Rb", "codopant": "Lu", "share": 75}, "added_cations_1e14_per_cm2": {"Lu": 5.44, "Rb": 1.81}, "method": "Learned potentials made this structure. NEP89 quenched the two films, and PET-MAD relaxed them, and then, with every mass set to 25 u, melted the middle of the stack at 5000 K, held it at 3200 K for 4.5 ps, cooled it to 1400 K in 9 ps and then to 100 K, and relaxed it. r²SCAN at 500 eV (PAW, Γ point, dipole correction) then relaxed it for up to 12 steps, towards 0.12 eV/Å. Atoms tagged 0 stayed where the potentials put them, and those tagged 2 moved as one body. The undoped stacks' and crystalline oxides' values were calculated beforehand in the DFT code, with the same PAW files. A threshold shift is the vacuum step of a blank, which is the same stack with a layer of HfO₂, less this stack's.", "check_against_measurements": "This method missed its check: for six elements, differences between mean shifts were 0.32 V off, where 0.25 was allowed and predicting no change gives 0.44. That supports a large change's direction, and not its size. The other quantities are unchecked. No measured shift was compared for Lu. No measured shift was compared for Rb.", "limits": "There is no silicon channel, gate metal or fixed charge, and the layer was put at the interface by hand. The potentials have no explicit long-range electrostatics. PET-MAD's energies favour large dipoles more than r²SCAN's do, so it probably exaggerates differences between layers. The slab's free faces can set its gap. The melt's height is fixed by an assumed volume for each oxide, which the added thickness mostly repeats.", "note": "This is one small glass. Its step scatters from glass to glass by 0.6 to 1.2 V, depending on the layer, so only the mean of many is a prediction. A state's shares are as the DFT code divides it among the atoms, and another division would give other shares.", "zero_of_the_shifts": "The blank only adds HfO₂ to HfO₂, which should shift nothing, yet its vacuum step lies 0.26 ± 0.05 V from that of the stack with no layer, for an unknown cause. So the zero of these shifts is unsure by about that much, and those from the blank were mostly more negative than the measured ones.", "threshold_shift_of_all_cells_V": {"mean": -0.663, "standard_error": 0.092, "cells": 127, "mean_from_the_stack_with_no_layer": -0.401}, "r2SCAN": {"vacuum_step_hafnia_less_silica_eV": -2.95, "slab_gap_eV": 3.121, "highest_filled_state_shares": {"O": 0.91, "Si": 0.03, "Hf": 0.0, "Rb": 0.0, "Lu": 0.06}, "lowest_empty_state_shares": {"O": 0.39, "Si": 0.0, "Hf": 0.61, "Rb": 0.0, "Lu": 0.0}, "threshold_shift_V": 0.565, "largest_force_left_eV_per_angstrom": 0.068, "dopants": {"Lu": {"effective_coordination_number": 4.66, "oxygen_bond_angstrom": 2.171, "share_of_its_oxygens_on_Si": 0.75, "share_of_its_oxygens_on_Hf": 0.25}, "Rb": {"effective_coordination_number": 8.42, "oxygen_bond_angstrom": 3.172, "share_of_its_oxygens_on_Si": 0.83, "share_of_its_oxygens_on_Hf": 0.22}}, "Si_O_Si_bridges": 39, "oxygens_on_one_Si": 18, "O_O_bonds": 0}, "structure_from_the_learned_potentials": {"cell_angstrom": [10.5, 10.5, 29.0], "elements": "O Si Si Si O O O Si O O O Si Si O Si O Si Si Si O Si O O Si O O O Si Si O O O O O Si O O Si O O Si O O O O Si O O Si O O O O Si O Si O O O Si Si O O Si O O O O O O O O Hf O O Hf O O O O Hf O O Hf Hf O Hf O O O Hf O Hf O O O O O Hf O Hf O O O Hf O O Hf O O Hf Hf O O Hf O O O O Hf Hf O O O O Hf O Hf O O Hf O O O Hf O O O Hf O Hf O O Hf O O Rb Rb O O Lu O O O Lu Lu Lu Lu O Lu O O", "tags": "111000111110010001101110010110011100010110000011001010110000011100100001212122111212211222111112212121112212111121222211221111222212112222221121111111111111111111", "positions_angstrom": [[2.72, 10.034, 13.374], [4.235, 9.694, 12.856], [6.698, 6.936, 9.097], [1.159, 3.825, 5.894], [6.919, 7.622, 5.91], [6.469, 1.469, 6.131], [10.0, 4.414, 9.904], [8.384, 4.333, 10.275], [4.776, 9.173, 16.411], [7.62, 0.584, 11.137], [3.627, 1.405, 10.376], [8.874, 3.632, 6.22], [10.361, 4.846, 8.395], [9.87, 8.842, 16.592], [3.841, 4.795, 5.698], [1.033, 4.197, 7.481], [7.846, 0.888, 6.809], [8.262, 1.243, 9.844], [3.821, 2.861, 11.069], [4.77, 3.497, 5.299], [7.654, 4.33, 13.393], [5.268, 0.384, 13.302], [3.68, 1.094, 15.362], [8.081, 8.376, 6.794], [1.217, 0.791, 8.131], [8.324, 4.421, 11.901], [1.856, 8.238, 7.312], [9.463, 9.113, 14.971], [0.513, 10.476, 9.314], [8.982, 2.022, 6.513], [10.392, 9.069, 8.764], [4.769, 8.274, 13.374], [6.439, 5.359, 13.475], [7.192, 2.776, 13.865], [2.26, 1.358, 7.028], [3.602, 4.779, 7.297], [3.718, 9.927, 8.522], [3.664, 10.371, 16.342], [2.317, 4.683, 5.106], [9.873, 0.912, 9.938], [1.609, 10.408, 14.515], [7.567, 8.204, 8.353], [1.594, 2.268, 5.88], [10.159, 4.002, 5.268], [4.715, 6.122, 5.376], [6.066, 3.047, 6.182], [5.984, 7.279, 10.468], [7.939, 2.853, 9.82], [0.318, 7.854, 7.787], [0.245, 6.421, 8.561], [1.722, 10.07, 10.319], [8.157, 9.908, 6.253], [0.391, 9.346, 14.195], [4.162, 3.597, 8.24], [1.045, 1.396, 14.594], [3.327, 10.355, 10.08], [7.372, 3.883, 5.658], [3.384, 2.216, 7.841], [7.768, 0.681, 8.394], [3.17, 9.232, 7.145], [5.41, 7.195, 6.386], [4.119, 3.889, 9.805], [7.639, 5.6, 9.545], [2.434, 4.485, 12.94], [5.585, 6.609, 7.901], [2.811, 0.039, 6.252], [2.421, 3.364, 11.733], [9.612, 7.793, 6.666], [8.996, 4.578, 7.542], [4.389, 8.449, 6.454], [5.712, 3.369, 7.754], [4.12, 9.534, 11.214], [4.143, 0.102, 23.466], [1.874, 7.192, 18.141], [5.616, 0.103, 22.081], [2.842, 0.194, 19.721], [2.851, 8.859, 23.838], [8.136, 7.101, 21.886], [9.349, 1.562, 19.484], [4.191, 8.952, 19.623], [0.441, 2.128, 18.358], [8.139, 3.602, 21.888], [7.122, 7.388, 18.121], [4.143, 3.602, 23.468], [6.727, 5.355, 22.372], [9.789, 6.757, 18.516], [0.793, 5.373, 18.277], [5.61, 7.103, 22.078], [0.044, 1.852, 23.889], [0.044, 8.853, 23.891], [5.557, 1.898, 18.202], [9.913, 2.524, 16.705], [8.317, 3.372, 19.847], [6.919, 1.81, 20.298], [1.704, 8.853, 20.179], [2.89, 0.103, 21.88], [5.291, 8.851, 23.894], [6.929, 8.814, 20.263], [9.395, 3.602, 23.469], [4.622, 6.876, 18.082], [1.477, 5.357, 22.367], [1.682, 1.918, 20.219], [7.143, 5.172, 16.688], [1.817, 5.409, 20.159], [1.48, 1.854, 22.365], [0.359, 7.106, 22.076], [4.659, 3.773, 18.159], [6.73, 1.852, 22.374], [5.956, 2.146, 16.25], [1.922, 3.584, 18.132], [5.584, 8.758, 18.174], [8.279, 7.302, 19.737], [5.615, 3.603, 22.081], [7.323, 5.357, 19.99], [1.48, 8.855, 22.364], [0.364, 0.104, 22.075], [0.042, 5.354, 23.891], [5.289, 5.354, 23.894], [9.399, 9.092, 19.509], [3.265, 3.666, 19.762], [9.393, 7.103, 23.468], [8.141, 0.096, 21.888], [4.389, 5.383, 20.082], [2.984, 3.79, 14.368], [7.202, 3.222, 18.257], [7.997, 0.081, 19.799], [2.888, 3.605, 21.884], [9.398, 0.1, 23.467], [8.102, 5.355, 23.842], [8.104, 1.855, 23.843], [0.482, 8.757, 18.263], [2.848, 5.359, 23.838], [6.68, 0.066, 18.271], [4.212, 1.848, 19.87], [6.729, 8.853, 22.371], [2.884, 7.112, 21.882], [0.363, 3.605, 22.076], [2.852, 1.856, 23.837], [4.14, 7.104, 23.466], [5.292, 1.852, 23.894], [3.23, 7.077, 19.739], [10.022, 4.009, 19.113], [8.102, 8.852, 23.844], [5.95, 5.343, 18.321], [8.792, 4.526, 14.6], [3.285, 5.788, 12.536], [3.116, 6.946, 15.325], [10.454, 7.0, 12.053], [4.933, 2.937, 12.196], [2.196, 9.705, 15.978], [7.306, 0.724, 13.137], [3.87, 0.476, 17.878], [8.895, 7.663, 14.519], [8.44, 10.303, 14.625], [4.763, 2.481, 14.3], [7.846, 3.129, 16.126], [0.746, 3.466, 14.997], [8.895, 6.29, 16.044], [1.195, 0.183, 18.347], [5.198, 6.588, 12.274], [0.895, 4.77, 13.345], [0.322, 5.289, 16.36]]}, "structure_after_r2SCAN": {"cell_angstrom": [10.5, 10.5, 29.0], "elements": "O Si Si Si O O O Si O O O Si Si O Si O Si Si Si O Si O O Si O O O Si Si O O O O O Si O O Si O O Si O O O O Si O O Si O O O O Si O Si O O O Si Si O O Si O O O O O O O O Hf O O Hf O O O O Hf O O Hf Hf O Hf O O O Hf O Hf O O O O O Hf O Hf O O O Hf O O Hf O O Hf Hf O O Hf O O O O Hf Hf O O O O Hf O Hf O O Hf O O O Hf O O O Hf O Hf O O Hf O O Rb Rb O O Lu O O O Lu Lu Lu Lu O Lu O O", "tags": "111000111110010001101110010110011100010110000011001010110000011100100001212122111212211222111112212121112212111121222211221111222212112222221121111111111111111111", "positions_angstrom": [[2.48, 10.094, 13.294], [4.025, 9.746, 12.861], [6.69, 6.964, 9.074], [1.159, 3.825, 5.894], [6.919, 7.622, 5.91], [6.469, 1.469, 6.131], [9.973, 4.432, 9.904], [8.346, 4.357, 10.212], [4.391, 9.445, 16.226], [7.541, 0.606, 11.087], [3.59, 1.404, 10.363], [8.874, 3.632, 6.22], [10.361, 4.846, 8.395], [9.555, 8.939, 16.335], [3.841, 4.795, 5.698], [1.033, 4.197, 7.481], [7.846, 0.888, 6.809], [8.246, 1.26, 9.825], [3.75, 2.874, 11.017], [4.77, 3.497, 5.299], [7.44, 4.462, 13.25], [4.995, 0.47, 13.316], [3.239, 1.338, 15.2], [8.081, 8.376, 6.794], [1.217, 0.791, 8.131], [8.193, 4.463, 11.826], [1.856, 8.238, 7.312], [9.167, 9.28, 14.724], [0.49, 10.487, 9.304], [8.982, 2.022, 6.513], [10.392, 9.069, 8.764], [4.532, 8.331, 13.417], [6.219, 5.476, 13.314], [6.986, 2.939, 13.789], [2.26, 1.358, 7.028], [3.602, 4.779, 7.297], [3.718, 9.927, 8.522], [3.262, 10.617, 16.18], [2.317, 4.683, 5.106], [9.85, 0.912, 9.946], [1.3, 10.592, 14.317], [7.567, 8.204, 8.353], [1.594, 2.268, 5.88], [10.159, 4.002, 5.268], [4.715, 6.122, 5.376], [6.066, 3.047, 6.182], [5.978, 7.372, 10.429], [7.93, 2.866, 9.778], [0.318, 7.854, 7.787], [0.245, 6.421, 8.561], [1.689, 10.073, 10.315], [8.157, 9.908, 6.253], [0.092, 9.529, 13.962], [4.162, 3.597, 8.24], [0.722, 1.58, 14.321], [3.288, 10.355, 10.059], [7.372, 3.883, 5.658], [3.384, 2.216, 7.841], [7.768, 0.681, 8.394], [3.17, 9.232, 7.145], [5.41, 7.195, 6.386], [4.09, 3.915, 9.795], [7.612, 5.628, 9.503], [2.214, 4.598, 12.741], [5.585, 6.609, 7.901], [2.811, 0.039, 6.252], [2.336, 3.38, 11.645], [9.612, 7.793, 6.666], [8.996, 4.578, 7.542], [4.389, 8.449, 6.454], [5.712, 3.369, 7.754], [4.035, 9.516, 11.222], [3.768, 0.383, 23.24], [1.539, 7.447, 17.92], [5.241, 0.384, 21.855], [2.467, 0.458, 19.505], [2.476, 9.14, 23.612], [7.761, 7.382, 21.661], [8.978, 1.842, 19.275], [3.826, 9.229, 19.408], [0.089, 2.392, 18.166], [7.764, 3.883, 21.662], [6.782, 7.663, 17.889], [3.769, 3.883, 23.243], [6.353, 5.636, 22.147], [9.467, 7.017, 18.357], [0.447, 5.635, 18.048], [5.236, 7.384, 21.853], [-0.33, 2.133, 23.663], [-0.331, 9.134, 23.666], [5.202, 2.157, 18.044], [9.604, 2.744, 16.497], [7.963, 3.651, 19.628], [6.542, 2.086, 20.076], [1.333, 9.115, 19.965], [2.515, 0.384, 21.654], [4.916, 9.132, 23.668], [6.562, 9.093, 20.047], [9.02, 3.883, 23.243], [4.284, 7.145, 17.892], [1.102, 5.638, 22.141], [1.308, 2.197, 20.014], [6.806, 5.422, 16.476], [1.452, 5.678, 19.948], [1.106, 2.135, 22.14], [-0.015, 7.386, 21.85], [4.313, 4.038, 17.97], [6.356, 2.133, 22.148], [5.611, 2.373, 16.098], [1.573, 3.845, 17.922], [5.228, 9.02, 17.958], [7.919, 7.585, 19.495], [5.24, 3.884, 21.856], [6.959, 5.636, 19.768], [1.105, 9.136, 22.138], [-0.01, 0.385, 21.849], [-0.333, 5.635, 23.666], [4.914, 5.635, 23.669], [9.02, 9.378, 19.224], [2.904, 3.943, 19.544], [9.018, 7.384, 23.243], [7.767, 0.377, 21.662], [4.021, 5.655, 19.887], [2.709, 3.994, 14.228], [6.844, 3.5, 18.058], [7.64, 0.351, 19.575], [2.513, 3.886, 21.659], [9.023, 0.381, 23.242], [7.727, 5.636, 23.616], [7.73, 2.136, 23.618], [0.14, 8.999, 18.016], [2.473, 5.64, 23.612], [6.322, 0.335, 18.065], [3.836, 2.12, 19.688], [6.354, 9.134, 22.146], [2.509, 7.393, 21.657], [-0.012, 3.886, 21.85], [2.477, 2.136, 23.611], [3.766, 7.385, 23.241], [4.917, 2.133, 23.669], [2.878, 7.346, 19.516], [9.658, 4.281, 18.881], [7.727, 9.133, 23.619], [5.616, 5.604, 18.081], [8.556, 4.722, 14.467], [3.06, 5.893, 12.316], [2.64, 7.16, 15.082], [10.375, 7.238, 11.69], [4.872, 2.953, 12.135], [1.792, 9.936, 15.85], [7.014, 0.897, 13.016], [3.492, 0.756, 17.696], [8.59, 7.853, 14.22], [8.154, 10.499, 14.52], [4.47, 2.649, 14.208], [7.542, 3.347, 15.958], [0.442, 3.66, 14.765], [8.576, 6.528, 15.788], [0.815, 0.444, 18.157], [4.988, 6.739, 12.144], [0.653, 4.876, 13.058], [0.022, 5.558, 16.134]]}, "run_times": ["melt and quench of 2 cells with the learned potential PET-MAD, 64 runs (162 atoms): 2,003 to 5,338 s each on 4 vCPUs (AMD EPYC, Intel Xeon).", "r²SCAN relaxation, 128 runs (162 atoms): 145 to 901 s each on 16 vCPUs (AMD EPYC, Intel Xeon).", "HSE06 single point, 4 runs (162 atoms): 586 to 920 s each on 16 vCPUs (AMD EPYC, Intel Xeon)."]}